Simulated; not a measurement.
{"formula": "Ge3P4", "space_group": "P-43m", "property": "effective masses", "method": {"name": "r²SCAN without spin–orbit coupling or phonons, as the bare bands' conductivity masses, averaged over each edge's carriers at 300 K", "program": "The DFT code and BoltzTraP2 26.3.1"}, "notes": ["The distance to the next band is the least at one k-point, among the states within 0.1 eV of the edge.", "Coordinates of k are in the reciprocal axes of the conventional cell."], "caution": "Some of these results are doubtful; see the notes after them.", "values": {"electron_mass_mₑ": 0.32, "electron_density_of_states_mass_mₑ": 0.52, "effective_density_of_conduction_states_at_300_K_per_cm3": 9.3e+18, "conduction_bottom_at": "Γ", "distance_to_the_next_conduction_band_eV": 0.0, "hole_mass_mₑ": 0.4, "hole_density_of_states_mass_mₑ": 2.8, "effective_density_of_valence_states_at_300_K_per_cm3": 1.2e+20, "valence_top_at": "near k = (0.14, 0.14, 0)", "distance_to_the_next_valence_band_eV": 0.0}, "structure": {"cell": {"a": 5.226}, "sites": [["Ge", "3c", 0, 0.5, 0.5], ["P", "4e", 0.2228, 0.2228, 0.2228]], "relaxed_in": "r²SCAN", "starting_structure": "a calculated one from the Alexandria database"}, "ground_state": {"method": "r²SCAN", "program": "dft", "energy_above_hull_meV_per_atom": 45, "magnetic_order": "none"}, "notes_on_the_results": {"notes": ["Two bands meet at the conduction bottom.", "The gap of these bands, 0.40 eV, is well under HSE06's with spin–orbit coupling, 0.77, so their edges may be other states than the real ones, or have other shapes.", "The remaining notes are on the crystal's structure and ground state.", "In r²SCAN, a gap as narrow as this crystal's is often half the real one, or less."], "on_the_method": {"known_error": "These bands' gap is far from HSE06's, which our tests don't cover, and a light band's mass can then be off by a factor of two or more."}}, "run_times": {"this_property": ["r²SCAN single point with band energies, 3 runs (7 atoms, 256 k-points): from 8 s (bands at 1 k-point) to 21 s (bands at 122 k-points) on 4 vCPUs (AMD EPYC), summing to 41 s.", "r²SCAN single point with band energies, 4 runs (7 atoms, 256 k-points): from 8 s (bands at 247 k-points) to 10 s (bands at 320 k-points) on 16 vCPUs (AMD EPYC), summing to 35 s.", "BoltzTraP2, band interpolation and Boltzmann transport (7 atoms, 5 bands, 612 irreducible k-points): 21 s on 4 vCPUs (AMD EPYC).", "Together these used 13 vCPU-minutes."]}}